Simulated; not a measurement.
{"formula": "Ce3Pd5Si", "space_group": "Imma", "property": "a calculation that gave no result", "of": {"calculation": "the analysis of the Fermi level"}, "method": {"name": "the analysis of the Fermi level, for the crystal as relaxed in r²SCAN", "program": "dft"}, "notes": ["The remaining notes are on the crystal's structure and ground state.", "r²SCAN leaves the 4f electron of trivalent Ce at the Fermi level, which can make an insulator a metal. A partly filled 4f shell has several states in r²SCAN, and a calculation can end in one that is up to 0.1 eV per atom above the lowest.", "r²SCAN can give a metal moments that are too large, or that the real one lacks, and can choose the wrong order."], "caution": "The crystal's structure or ground state is in some doubt; see the notes after the results.", "structure": {"cell": {"a": 7.351, "b": 13.103, "c": 7.594}, "sites": [["Ce", "4e", 0, 0.25, 0.6281], ["Ce", "8h", 0, 0.0495, 0.272], ["Pd", "4c", 0.25, 0.25, 0.25], ["Pd", "16j", 0.1993, 0.1059, 0.9379], ["Si", "4e", 0, 0.25, 0.0339]], "relaxed_in": "r²SCAN", "starting_structure": "a measured one from the Crystallography Open Database"}, "ground_state": {"method": "r²SCAN", "program": "dft", "energy_above_hull_meV_per_atom": 0, "magnetic_order": "ferromagnetic", "kind_of_order_is_decided_in_this_method": false}, "notes_on_the_results": {"notes": ["The DFT code has no result, since this run didn't finish.", "The remaining notes are on the crystal's structure and ground state.", "The magnetic order is undecided, since an order that lay near or below parallel spins in rougher runs has no final run on this structure."]}, "run_times": {"this_calculation": ["r²SCAN single point with density of states, with its SCF unconverged, 2 runs (36 atoms, 100 k-points, 448-point k-mesh for the density of states, spin-polarised): 45 to 90 min each on 16 vCPUs (AMD EPYC).", "r²SCAN single point with density of states, out of memory (36 atoms, 100 k-points, 448-point k-mesh for the density of states, spin-polarised): 3 s on 32 vCPUs (AMD EPYC).", "Together these used 36 vCPU-hours."]}}